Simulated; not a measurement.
{"formula": "BaLa4Ti4O15", "space_group": "P3c1", "property": "band gap", "method": {"name": "HSE06, without phonons or spin–orbit coupling, but for the values that name the coupling", "program": "dft"}, "notes": ["HSE06's band edges were sought on its k-mesh, at points where the ground state's bands lie at or near their edges, and where its own levels pointed to a narrower gap. So a place that symmetry doesn't fix is usually taken from those bands, and is only rough.", "Coordinates of k are in the reciprocal axes of the conventional cell."], "structure": {"cell": {"a": 5.579, "c": 22.579}, "sites": [["Ba", "2a", 0, 0, 0.0006], ["La", "2a", 0, 0, 0.1833], ["La", "2b", "1/3", "2/3", 0.0716], ["La", "2b", "1/3", "2/3", 0.3979], ["La", "2c", "2/3", "1/3", 0.291], ["Ti", "2a", 0, 0, 0.3419], ["Ti", "2b", "1/3", "2/3", 0.2384], ["Ti", "2c", "2/3", "1/3", 0.1341], ["Ti", "2c", "2/3", "1/3", 0.4482], ["O", "6d", 0.0055, 0.4792, 0.4839], ["O", "6d", 0.11, 0.334, 0.2903], ["O", "6d", 0.3344, 0.0894, 0.0994], ["O", "6d", 0.336, 0.1177, 0.8852], ["O", "6d", 0.4406, 0.0026, 0.6957]], "relaxed_in": "r²SCAN", "starting_structure": "a calculated one from the Materials Project"}, "values": {"band_gap_eV": 4.54, "gap_type": "indirect, but nearly direct", "valence_top_at": "near k = (0.11, 0.11, 0)", "conduction_bottom_at": "Γ", "least_direct_gap_eV": 4.57, "least_direct_gap_at": "Γ", "band_gap_with_spin_orbit_eV": 4.53}, "measured": ["Measured on BaLa4Ti4O15 (P-3c1): band gap 3.85 eV (powder, diffuse reflectance onset)."], "ground_state": {"method": "r²SCAN", "program": "dft", "energy_above_hull_meV_per_atom": 11, "band_gap_eV": 3.4, "magnetic_order": "none"}, "notes_on_the_results": {"notes": ["At their nearest, the two edges' k-points lie 0.25 Å⁻¹ apart.", "The gap with spin–orbit coupling is HSE06's, less the 0.01 eV that the coupling takes from the gap in r²SCAN on this structure."], "on_the_method": {"known_error": "In our tests on 35 oxides of early transition metals to which it gave over 4 eV, HSE06's gap was always wider than the measured one, mostly an edge of absorption, by 1.0 eV on average."}}, "run_times": {"this_property": ["HSE06 single point with band energies (48 atoms, 16 k-points, bands at 6 k-points): 82 s on 32 vCPUs (AMD EPYC).", "r²SCAN+SOC single point with band energies (48 atoms, 16 k-points, with a search for the band edges over many further k-points): 3.3 min on 16 vCPUs (AMD EPYC).", "Together these used 97 vCPU-minutes.", "Of these, the runs added for a study of the band edges with spin–orbit coupling (methods run: r²SCAN+SOC) used 53 vCPU-minutes.", "A calculation may also rest on runs that weren't added for it."]}}